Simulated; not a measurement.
{"formula": "GeS", "space_group": "Pnma", "property": "relaxed structure and ground state", "method": {"name": "revPBE+D3", "program": "dft", "in_general": "The crystal is relaxed with density functional theory in a plane-wave PAW code, using revPBE+D3, with spin. That is revPBE, a GGA functional, with the D3(BJ) correction for dispersion forces. DFT starts from a learned potential's guess (PET-MAD or PET-OMat) where that lies near the starting structure, and from the starting structure too where the guess goes far. A few collinear magnetic orders are tried wherever a moment survives, and the relaxation keeps the starting symmetry unless such an order lowers it. All this is at 0 K, for perfectly ordered crystals, without zero-point energy, spin–orbit coupling or a Hubbard U."}, "caution": "Some of these results are doubtful; see the notes after them.", "values": {"volume_Å3_per_atom": 21.52, "density_g_per_cm3": 4.04, "formation_energy_eV_per_atom": -0.402, "band_gap_eV": 1.26, "least_direct_gap_eV": 1.32, "magnetic_order": "none"}, "structure": {"cell": {"a": 10.692, "b": 3.688, "c": 4.366}, "sites": [["Ge", "4c", 0.1246, 0.25, 0.1368], ["S", "4c", 0.3493, 0.25, 1.0069]], "relaxed_in": "revPBE+D3", "starting_structure": "a measured one from the Crystallography Open Database", "before_relaxation": {"space_group": "Pnma", "cell": {"a": 10.47, "b": 3.641, "c": 4.297}, "sites": [["Ge", "4c", 0.122, 0.25, 0.127], ["S", "4c", 0.3491, 0.25, 0.9989]]}}, "measured": ["Measured at an unlisted temperature: a = 10.470 Å, b = 3.641 Å and c = 4.297 Å (Bissert and Hesse, Acta Crystallographica B 34, 1322, 1978; COD 2107064). The relaxed volume is 5.1% larger. In the measured cell, the relaxed fractional coordinates put every atom within 0.05 Å of its measured place."], "notes_on_the_results": {"notes": ["Relaxed GeS: space group Pnma, 8 atoms in the primitive cell, 21.52 Å³ per atom, 4.04 g/cm³", "Neighbours: Ge has 3 S at 2.47 Å [GeS₃ trigonal pyramid]. S has 3 Ge at 2.47 Å. The shortest Ge–Ge distance is 3.45 Å.", "The strongest bonds, judged by their lengths, form layers, and the shortest contact between those is Ge–S at 3.33 Å.", "Formation energy: −0.402 eV per atom, from Ge (space group Fd-3m) and orthorhombic S₈ (space group Fddd).", "D3's coefficients for Ge aren't steady in this crystal. As its lengths go from 85% to 102%, their change moves D3's energy by 111 meV per atom, by the program s-dftd3. In our tests of HSE06+D3, crystals in which it moved by over 8 meV per atom typically came out 2% larger in volume than in r²SCAN+rVV10, and others 3% smaller. So this cell and its energy may be false.", "Magnetism: no moments survive from a start with parallel spins.", "Band gap (revPBE+D3): 1.26 eV, indirect, from a point near k = (0, 0, 0.31) to Γ. The least direct gap is 1.32 eV, at Γ. Here k is in the reciprocal axes of the conventional cell."], "on_the_method": {"caveats": ["D3's coefficients for Ge aren't steady in this crystal. As its lengths go from 85% to 102%, their change moves D3's energy by 111 meV per atom, by the program s-dftd3. In our tests of HSE06+D3, crystals in which it moved by over 8 meV per atom typically came out 2% larger in volume than in r²SCAN+rVV10, and others 3% smaller. So this cell and its energy may be false.", "D3's coefficients change steeply with this crystal's size, which may have given it a false cell, energy, modulus or magnetic order."]}}, "run_times": {"this_calculation": ["revPBE+D3 single point (8 atoms, 60 k-points, spin-polarised): 5 s on 4 vCPUs (Intel Xeon).", "revPBE+D3 relaxation, 2 runs (8 atoms): 24 s (60 k-points, 14 steps) and 29 s (240 k-points, 8 steps) on 4 vCPUs (Intel Xeon).", "revPBE+D3 single point with band energies, 3 runs (8 atoms, 60 k-points): from 3 s (bands at 17 k-points) to 9 s (bands at 21 k-points) on 4 vCPUs (Intel Xeon), summing to 18 s.", "s-dftd3, D3 dispersion energies at several volumes (8 atoms): 1 s on 4 vCPUs (AMD EPYC).", "Together these used 5.1 vCPU-minutes."]}}